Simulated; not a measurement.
{"material": "amorphous As₁₆In₈Te₇₆", "family": "selector and phase-change alloys", "design": {"base": "Te", "second": "In", "second_percent": 8, "third": "As", "third_percent": 16, "fourth": null, "fourth_percent": 0}, "nominal_atomic_percent": {"As": 16.0, "In": 8.0, "Te": 76.0}, "method": "One cell of this glass. A learned potential (a NEP) made a melt of about 100 atoms at 1400 K. The DFT code then cooled it on r²SCAN+rVV10's own forces, from 1200 to 300 K at 14 K/ps under 0.3 GPa, at Γ, with large-core PAW datasets, a cutoff of 300 eV, a smearing of 0.15 eV, steps of 12 fs and a loose convergence of the electrons. It then relaxed the atoms and the volume at 0 K, with its usual datasets. One cell's values scatter about the glass's. The load was chosen to bring six trial glasses near their measured densities when a learned potential cooled them. So fast a quench leaves more disorder than a real glass has, and the composition may really crystallise or unmix. The DFT code calculated the cells in r²SCAN+rVV10 at Γ, without spin. A cell counts as relaxed if no force is over 0.15 eV/Å. A learned potential proposes how the ions follow a strain or a field, and directions in which it slides are pinned. That can leave one cell's modulus a fifth too high. The moduli are Voigt's averages, an upper bound. Neighbours are counted within 0.4 Å of the sum of their covalent radii but not across four-membered rings, and their means are over the atoms. The mean bond length averages each kind of bond's median. The formation energy is from the elements' crystals, in the same build and at the same cutoff but on their own k-meshes, with no correction. The electrons' responses are plain r²SCAN's. ε∞ and the Born charges are by perturbation theory, on a shifted 2×2×2 mesh. The spectrum is the DFT code's, of independent electrons on a 2×2×2 mesh, with the empty bands raised by HSE06's shift. Tauc's line is fitted where α is 100,000 to 400,000 per cm. The index is at 1550 nm, from that spectrum alone. The index leaves out the defects' absorption, below the Tauc gap or under 0.25 eV in r²SCAN. From that cut up to the foot of the range of Tauc's fit, or to 0.2 eV above the cut if that is higher, ε₂ is capped by a curve of Tauc's form, (1 − cut/E)², which is scaled to meet the spectrum there, so that ε₂ falls to zero with no step. That shape is a choice. The cut, and the share of ε₂ that the cap keeps, are the whole glass's. A nearly gapless cell's index can be a fifth from the others'. In plain r²SCAN this cell's gap is 0.65 eV at Γ, but 0.53 eV on the spectrum's mesh, so a gap at Γ overstates its band gap.", "check_against_measurements": "None of these values has been checked against measurements.", "atoms_in_the_cell": {"As": 16, "In": 8, "Te": 76}, "density_g_per_cm3": 5.572, "youngs_modulus_gpa": null, "mean_coordination": 2.54, "mean_bond_length_angstrom": 2.752, "formation_energy_ev_per_atom": 0.031, "static_dielectric_constant": 27.003, "refractive_index": 4.209, "tauc_gap_ev": 0.766, "bulk_modulus_gpa": null, "shear_modulus_gpa": null, "electronic_dielectric_constant": 15.532, "hse06_gap_between_levels_at_gamma_ev": 0.957, "failures": [], "structure_relaxed_by_dft": {"cubic_cell_side_angstrom": 15.213, "positions_angstrom": {"As": [[8.339, 2.616, 5.532], [9.417, 0.443, 4.74], [8.581, 10.761, 3.43], [3.642, 1.445, 10.343], [5.12, 8.089, 11.0], [2.587, 12.66, 5.832], [13.698, 1.719, 12.567], [12.669, 4.46, 14.869], [14.036, 7.7, 14.496], [14.359, 11.113, 7.216], [2.642, 6.585, 3.969], [4.986, 3.261, 8.007], [7.587, 8.012, 7.771], [0.404, 13.405, 4.928], [5.116, 8.138, 8.459], [2.2, 11.945, 15.172]], "In": [[10.369, 9.165, 9.683], [1.983, 0.181, 1.681], [8.916, 3.863, 9.384], [13.47, 11.181, 0.497], [0.625, 3.219, 10.02], [10.38, 5.809, 14.525], [14.693, 7.09, 5.738], [5.012, 4.358, 12.069]], "Te": [[14.057, 4.42, 6.294], [1.78, 11.532, 3.581], [0.132, 14.669, 14.887], [5.649, 1.618, 11.984], [11.711, 6.877, 8.697], [5.722, 1.273, 3.658], [3.815, 13.203, 2.082], [12.009, 0.678, 4.887], [11.576, 2.196, 14.051], [1.673, 1.618, 12.113], [8.767, 4.025, 3.154], [3.369, 7.502, 0.011], [3.967, 10.471, 11.091], [12.217, 8.439, 6.353], [13.059, 3.331, 10.578], [13.912, 5.589, 12.742], [1.542, 3.868, 6.436], [6.794, 1.251, 7.857], [3.467, 13.43, 13.399], [9.073, 1.306, 10.482], [3.243, 2.509, 0.694], [6.302, 5.047, 9.509], [10.114, 4.006, 6.875], [10.58, 6.817, 4.754], [0.883, 1.355, 7.935], [8.189, 1.548, 0.78], [11.523, 4.025, 2.772], [8.692, 10.37, 7.828], [0.317, 8.842, 12.712], [5.519, 4.899, 5.934], [12.998, 14.527, 11.723], [4.397, 3.73, 3.616], [10.93, 0.169, 8.783], [9.311, 14.142, 6.905], [15.181, 11.526, 13.373], [8.539, 7.036, 1.24], [0.187, 6.77, 2.859], [13.544, 9.881, 3.163], [12.198, 12.1, 4.249], [4.059, 8.353, 2.627], [8.294, 3.539, 13.955], [6.756, 10.779, 1.517], [10.819, 13.945, 13.732], [6.494, 13.771, 10.214], [12.221, 11.011, 10.68], [9.577, 12.642, 11.553], [3.826, 14.095, 9.598], [8.572, 7.78, 11.421], [10.235, 5.559, 11.293], [11.702, 8.24, 13.35], [13.69, 13.716, 1.686], [2.143, 5.3, 8.89], [3.95, 10.033, 14.355], [0.768, 3.668, 0.238], [7.593, 9.068, 14.717], [6.173, 5.284, 14.44], [4.918, 10.769, 8.42], [10.2, 12.58, 2.412], [1.728, 11.142, 7.778], [15.003, 4.008, 2.798], [7.005, 11.578, 12.016], [1.028, 0.655, 4.243], [12.125, 1.353, 2.195], [2.072, 8.197, 5.998], [14.424, 9.803, 9.526], [13.735, 13.595, 7.719], [10.971, 8.39, 2.291], [4.782, 0.352, 6.076], [3.08, 6.447, 11.65], [6.869, 8.15, 5.222], [7.88, 14.434, 14.513], [10.882, 10.376, 14.977], [0.118, 14.389, 9.869], [5.239, 10.355, 5.204], [5.093, 14.843, 15.161], [7.028, 12.52, 4.637]]}}, "notes_on_the_results": {"why_null": "Values of youngs_modulus_gpa, bulk_modulus_gpa and shear_modulus_gpa that aren't known to be sound are left out."}, "run_times": ["melt and quench on a learned NEP in LAMMPS, and an anneal on PET-MAD-S 1.6, of which only 4 hot melts are used here, 6 runs (100 atoms): 599 to 1,114 s each on 4 vCPUs (AMD EPYC, Intel Xeon).", "r²SCAN+rVV10 dynamics in the DFT code, for one of a quench's four stages, 16 runs (100 atoms): 165 to 229 s each on one H100.", "r²SCAN+rVV10 relaxation, 4 runs (100 atoms): 120 to 371 s each on 8 vCPUs (AMD EPYC).", "r²SCAN optical spectrum and HSE06 levels in the DFT code, 4 runs (100 atoms): 167 to 209 s each on 16 vCPUs (AMD EPYC).", "r²SCAN+rVV10 elastic constants in the DFT code, with the ions' moves proposed by the learned potential PET-MAD-S 1.6, 4 runs (100 atoms): 201 to 324 s each on 16 vCPUs (AMD EPYC, Intel Xeon).", "r²SCAN response to a field in the DFT code, 4 runs (100 atoms): 25 to 31 s each on one H100.", "r²SCAN+rVV10 force constants in the DFT code, along moves proposed by the learned potential PET-MAD-S 1.6, 4 runs (100 atoms): 152 to 188 s each on 16 vCPUs (AMD EPYC, Intel Xeon)."]}